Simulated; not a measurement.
{"formula": "Pb2SmAl3O8", "space_group": "Pn-3m", "property": "point defect", "of": {"defect": "O vacancy", "site": ["O", "8e", 0.1404, 0.1404, 0.1404]}, "method": {"name": "DD-RSH-CAM supercell at one k-point, with the atoms held where r²SCAN left them after a search in PBEsol, and corrected for its size", "program": "VASP 6.6.1, with our DFT code for the band gap and the permittivities, and pydefect 0.10.1 for the correction", "known_error": "Seven anion vacancies' levels were 0.2 eV from measured ones on average."}, "notes": ["The remaining notes are on the crystal's structure and ground state.", "Sm is calculated as trivalent, with its 4f electrons held in the core, so their moment and levels are left out. Its PAW file is pslibrary's, regenerated with an added f projector that was set by agreement with VASP.", "Sm's empty 4f level may really lie below the conduction band, and narrow the gap.", "The gap in r²SCAN is usually too narrow, unless a real 4f level lies inside it.", "With spin–orbit coupling a gap in r²SCAN is usually too narrow, so it needn't be nearer the real one than the gap without.", "The ground state's values with spin–orbit coupling are our DFT code's without it, plus the changes that VASP finds in r²SCAN, since our DFT code can't add it with our PAW files that hold 4f electrons in the core."], "caution": "Some of these results are doubtful; see the notes after them.", "structure": {"origin_choice": 2, "cell": {"a": 9.506}, "sites": [["Pb", "8e", 0.3832, 0.3832, 0.3832], ["Sm", "4b", 0, 0, 0], ["Al", "12f", 0.5, 0.25, 0.75], ["O", "8e", 0.1404, 0.1404, 0.1404], ["O", "24k", 0.0928, 0.0928, 0.7642]], "relaxed_in": "r²SCAN", "starting_structure": "a measured one from the Crystallography Open Database"}, "values": {"host_band_gap_eV": 5.26, "stable_charges": [2, 1, 0, -1, -2], "transition_levels": [{"charges": "+2/+1", "above_valence_band_eV": 2.58, "below_conduction_band_eV": 2.68}, {"charges": "+1/0", "above_valence_band_eV": 3.09, "below_conduction_band_eV": 2.16}, {"charges": "0/-1", "above_valence_band_eV": 4.71, "below_conduction_band_eV": 0.55}, {"charges": "-1/-2", "above_valence_band_eV": 4.94, "below_conduction_band_eV": 0.32}]}, "ground_state": {"method": "r²SCAN", "program": "our DFT code", "energy_above_hull_meV_per_atom": 18, "magnetic_order_without_4f_moments": "none"}, "notes_on_the_results": {"notes": ["The perfect crystal gains by a distortion that a defect or a carrier set off in another calculation, so it is probably unstable at 0 K, and these numbers are for the undistorted form.", "Charges from +2 to −2 were calculated, in a supercell of 56 atoms whose images lie 9.5 Å apart. There, at one mean-value k-point, away from Γ, VASP relaxed 14 defect structures with PBEsol, and then, with r²SCAN, the best at each charge that the defect held. A relaxation stops, often at its first step in the second functional, once it is predicted to gain under 4 meV more in the first or 8 meV in the second, and that gain is counted. One that runs out of steps may have up to 50 meV left. The size correction (after Kumagai and Oba) uses a static permittivity of 14.6. Of two sites it is on the one that is lowest at a charge of +2, by 1.64 eV in PBEsol. Its other charges were started only there, and on another site its levels may differ.", "VASP then ran DD-RSH-CAM on five of the defect's structures and on the perfect cell, with the atoms held. Those are the states that were stable in r²SCAN or might become so, and the hybrid hasn't tested any other charge. The valence-band top is the perfect cell's highest level, moved by r²SCAN's step from its k-point to the true top, and the gap of 5.3 eV is DD-RSH-CAM's by our DFT code. These values leave out spin–orbit coupling, which narrows the ground state's gap by 0.46 eV. The 4f electrons of Sm are held in the core, so any band edge, level or trapping that they would bring is left out. DD-RSH-CAM's share of exact exchange falls from 100% at short range to 28% at long range, which is the inverse of the crystal's electronic permittivity, and is half way between at 0.4 Å.", "As the Fermi level rises through the gap, the defect's charge goes from +2 to +1, then 0, then −1, then −2. (+2/+1) lies 2.58 eV above the valence-band top and 2.68 eV below the conduction-band bottom. (+1/0) lies 3.09 eV above the valence-band top and 2.16 eV below the conduction-band bottom. (0/−1) lies 4.71 eV above the valence-band top and 0.55 eV below the conduction-band bottom. (−1/−2) lies 4.94 eV above the valence-band top and 0.32 eV below the conduction-band bottom.", "Counting from the valence-band top, the study from r²SCAN's energies, in HSE06's gap of 4.1 eV, has (+2/+1) at 1.93 eV; (+1/0) at 2.34 eV; (0/−1) at 3.81 eV. That puts (+2/+1) 2.14 eV, (+1/0) 1.73 eV and (0/−1) 0.27 eV below HSE06's conduction-band bottom.", "At a charge of +2, its nearest Sm (at first 2.31 Å away) moves about 0.2 Å outwards, and its 3 nearest Pb (at first 2.33 Å away) move about 0.35 Å outwards. At a charge of +1, with one unpaired electron and 65% of the atoms' spin on three Pb, its nearest Sm (at first 2.31 Å away) moves about 0.15 Å outwards, and its 3 nearest Pb (at first 2.33 Å away) move about 0.1 Å outwards. At a charge of 0, its nearest Sm (at first 2.31 Å away) moves about 0.05 Å outwards, and its 3 nearest Pb (at first 2.33 Å away) move about 0.1 Å inwards. At a charge of −1, with one unpaired electron and 60% of the atoms' spin on three Pb, its nearest Sm (at first 2.31 Å away) moves by under 0.05 Å on average, and its 3 nearest Pb (at first 2.33 Å away) move by 0.1 to 0.4 Å inwards. At a charge of −2, its nearest Sm (at first 2.31 Å away) moves by under 0.05 Å on average, and its 3 nearest Pb (at first 2.33 Å away) move by 0.1 to 0.5 Å inwards.", "At a charge of +2, DD-RSH-CAM leaves a force of 1.4 eV/Å, net of any in the perfect cell, on an atom, so that state might gain up to some tenths of an eV by relaxing.", "The charge −1 is stable by only 0.12 eV, which is within this method's error, so it may not be stable at all. In the study in r²SCAN, the last electron at a charge of −1 and −2 is bound hardly more deeply, if at all, than one that traps itself in the perfect crystal, which gains perhaps 0.24 eV with its self-interaction avoided. So it may belong or pass to the host, and those charges may not be stable. In our tests on nine oxides of Zn, Cd or main-group metals, DD-RSH-CAM's gap was always wider than the measured one, by 0.7 eV on average. So this gap may be too wide, and levels may lie nearer one edge or both than is given.", "The remaining notes are on the crystal's structure and ground state.", "The ground state's band edges weren't searched for again with spin–orbit coupling, so its gap with that may be too wide."]}, "run_times": {"this_property": ["Our DFT code, r²SCAN DFPT permittivity and Born charges with their ground state (56 atoms, 3×3×3 k-mesh): 2.5 min on 16 vCPUs (AMD EPYC).", "Our DFT code, RPA@r²SCAN dielectric matrix at one q-point with its ground state (56 atoms, 1 k-point, 3,584 empty bands, 100 eV screening cutoff): 3.6 min on 16 vCPUs (Intel Xeon).", "Our DFT code, DD-RSH-CAM single point (56 atoms, 2×2×2 k-mesh): 90 s on 32 vCPUs (AMD EPYC).", "Our DFT code, DD-RSH-CAM's screened stand-in single point with band energies (56 atoms, 2×2×2 k-mesh, bands at 1 k-point): 2.3 min on 32 vCPUs (AMD EPYC).", "Our DFT code, r²SCAN single point (56 atoms, 3×3×3 k-mesh): 30 s on 4 vCPUs (Intel Xeon).", "Our DFT code, HSE06 single point with band energies (56 atoms, 2×2×2 k-mesh, bands at 1 k-point): 3.1 min on 32 vCPUs (Intel Xeon).", "Our DFT code, r²SCAN single point with band energies (56 atoms, 3×3×3 k-mesh, bands at 4 k-points): 13 s on 16 vCPUs (Intel Xeon).", "Our DFT code, r²SCAN DFPT Γ-point phonons, permittivity and Born charges with their ground state (56 atoms, 3×3×3 k-mesh): 25 min on 16 vCPUs (AMD EPYC).", "pydefect, finite-size charge corrections, 19 runs: 2 to 3 s each on 4 vCPUs, summing to 46 s.", "Its runs, timed or not, include those on the perfect crystal, and the semilocal search for the defect's structures."]}}